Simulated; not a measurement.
{"formula": "Sc4BCl5", "space_group": "C2/m", "property": "band gap", "method": {"name": "HSE06, without phonons or spin–orbit coupling", "program": "dft", "known_error": "In our tests HSE06 closed several narrow gaps, of up to 0.3 eV, and an optical one of 0.75 eV. A zero can also be false where the real crystal has a lower symmetry."}, "notes": ["The calculation keeps the crystal's symmetry, so it could miss a gap that needs orbitals or charges to order, or atoms to pair."], "structure": {"cell": {"a": 16.13, "b": 3.567, "c": 7.353, "beta": 103.31}, "sites": [["Sc", "4i", 0.1451, 0, 0.079], ["Sc", "4i", 0.5001, 0, 0.2136], ["B", "2a", 0, 0, 0], ["Cl", "2c", 0, 0, 0.5], ["Cl", "4i", 0.3286, 0, 0.1603], ["Cl", "4i", 0.3342, 0, 0.6661]], "relaxed_in": "r²SCAN", "starting_structure": "a calculated one from the Open Quantum Materials Database"}, "values": {"band_gap_eV": 0.0}, "ground_state": {"method": "r²SCAN", "program": "dft", "energy_above_hull_meV_per_atom": 0, "band_gap_eV": 0.0, "magnetic_order": "none"}, "run_times": {"this_property": ["HSE06 single point with band energies (10 atoms, 80 k-points, bands at 9 k-points): 40 s on 16 vCPUs (Intel Xeon)."]}}